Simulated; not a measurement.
{"reaction": "[VI4]2 → 2 VI4", "what": "Splitting the dimer of vanadium tetraiodide, in the gas", "about": "Each species is calculated as one uncharged molecule in vacuum, in its lowest form found, whatever its form in a real solid, liquid or vapour. Molecules are chosen to fill series, and some have never been made.", "series": ["Splitting the dimer of MI4, in the gas", "Splitting the dimer of VZ4, in the gas"], "method": {"program": "The DFT code, in Gaussian basis sets, with all electrons and scalar relativity (X2C).", "structures": "Shapes, conformers and spins were searched with the learned potential OrbMol-v2. The lowest few of each spin were then relaxed in PBE0-D3(BJ), which also gave the harmonic vibrations. That used x2c-TZVPPall on C and H, and the energies' basis on other atoms.", "energies": "Single points on those structures, each with a search for lower electronic states, in x2c-TZVPPall (quadruple zeta from K on) with added diffuse functions, and with no counterpoise correction. Open shells are unrestricted, and so is a singlet where that lowers it. Each species has the spin that is lowest in ωB97M-V, which is the main method. ωB97M(2) is a double hybrid. Its second-order term can fail badly for a partly filled d shell, above all in the first row.", "thermal_terms": "An ideal gas at 1 bar, of rigid rotors with PBE0-D3(BJ)'s unscaled harmonic vibrations. The entropy of modes under about 100 cm⁻¹ is damped by Grimme's formula. Only one conformer counts, so entropies and free energies of floppy molecules are rough. All the methods share these terms, and the spin–orbit shift.", "charges_and_bond_orders": "Intrinsic charges and spin populations come from the DFT code's own form of intrinsic atomic orbitals, and bond orders are Wiberg–Mayer indices in similar orbitals.", "spin_orbit_coupling": "Its shift is that of self-consistent two-component PBE0, in a triple-zeta basis with spin–orbit core potentials on heavy atoms. A light degenerate radical has its first-order lowering instead, and a free F, Cl or Br atom has its hydride's shift plus that lowering (an atom's from the DFT code's built-in PBE atom)."}, "check_against_measurements": "This reaction counts as unchecked, as the check had too few cases like it. On 20 measured enthalpies of splitting dimers (halides of Li, Na, K, Al, Ga, In, Sn and Fe, and Al2Me6), ωB97M-V is off by a mean of 5 kJ/mol (3.1%), and passes the marks that were set beforehand.", "check_of_the_search": "Of 139 random reactions that were searched again, with 2.5 times the effort and other random starts, 0 of 263 species and 2 of 32 saddles came out over 4 kJ/mol lower. The largest fall in a barrier was 41 kJ/mol (13%). The reaction enthalpies moved by a mean of 0.1 kJ/mol (0.04%). That leaves out 1 whose repeat hadn't ended.", "doubts": ["Some of these results are doubtful; see the notes after them."], "products_less_reactants": {"enthalpy_at_298_K_kJ_per_mol": {"ωB97M-V": 21.3, "PBE0-D3(BJ)": 26.7, "r²SCAN-D4": 15.0, "ωB97M(2)": 24.7}, "agreement": "The 4 values agree on its sign. They span 12 kJ/mol, or 55% of ωB97M-V's.", "its_parts_kJ_per_mol": {"ωB97M-V electronic energy": 25.8, "spin–orbit shift": 0.4, "PBE0-D3(BJ) zero-point energy": -0.7, "heating to 298 K": -4.2}, "PBE0-D3(BJ)_entropy_at_298_K_J_per_mol_K": 180, "ωB97M-V_Gibbs_energy_at_1_bar_kJ_per_mol": {"298 K": -33, "500 K": -74, "700 K": -117}, "D3(BJ)_dispersion's_part_of_PBE0's_value_kJ_per_mol": 32.5}, "ceilings_on_the_rate": {"method": "A rough ceiling, as no path was searched: the equilibrium constant, times the rate at which the two products would rejoin if every collision of hard spheres 5 Å across did so, and at most kT/h. A barrier to rejoining, a change of spin or the need to line up makes the real rate lower, perhaps by powers of ten. It's the forward rate alone, in the high-pressure limit, so a small molecule at a reactor's pressure can be far slower, and a surface far faster. The rates aren't checked against measurements, and an error of 10 kJ/mol changes one 8-fold at 300 °C. The methods share their entropies, whose error can be tenfold too, and isn't in the spread.", "200 °C": "In every method it's at the cap that kT/h sets, 10^13.0 per s, so the energies don't limit it.", "300 °C": "In every method it's at the cap that kT/h sets, 10^13.1 per s, so the energies don't limit it.", "400 °C": "In every method it's at the cap that kT/h sets, 10^13.1 per s, so the energies don't limit it."}, "species": [{"species": "[VI4]2", "name": "vanadium tetraiodide dimer", "formula": "I8V2", "spin": "triplet", "⟨S²⟩_in_ωB97M-V": 2.1, "spins_tried": ["singlet", "triplet"], "electronic_energies_of_other_low_spins_over_this_one_kJ_per_mol": {"broken-symmetry singlet (a mixture of spins, with ⟨S²⟩ = 1.10 in ωB97M-V)": {"ωB97M-V": 0.1, "PBE0-D3(BJ)": 0.4, "r²SCAN-D4": 2.4, "ωB97M(2)": 0.5}}, "starts_relaxed": {"by the learned potential": 54, "by DFT, until clearly higher": 9}, "in_PBE0-D3(BJ)": {"bonds_to_the_centre": [{"ligand": "I", "count": 8, "distances_Å": {"V–I": 2.487}, "bond_order": 1.11, "relaxed_force_constant_N_per_m": 178, "ligand's_intrinsic_charge_e": -0.21}], "angles_degrees": {"I–V–I": [107, 108, 109, 110, 111]}, "distance_between_the_centres_Å": 5.312, "bond_order_between_the_centres": 0.0, "centre's_charge_e": {"intrinsic": 0.82, "Bader": 1.45}, "centre's_intrinsic_spin_population": 1.28, "dipole_moment_D": 0.0, "highest_filled_level_eV": -7.15, "orbital_gap_eV": 2.53, "zero_point_energy_kJ_per_mol": 17.7, "entropy_at_298_K_J_per_mol_K": 667, "strongest_harmonic_infrared_bands_[cm⁻¹,km/mol]": [[310, 94], [320, 145], [339, 86]], "atoms_Å": "V 0.000 0.000 0.000; I 1.022 0.743 2.141; I 0.672 -2.357 -0.405; I -2.479 0.151 0.093; I 0.761 1.444 -1.872; V -2.134 -1.698 -4.559; I -3.079 -2.505 -6.713; I -2.822 0.644 -4.100; I 0.343 -1.821 -4.704; I -2.955 -3.094 -2.677"}}, {"species": "VI4", "name": "vanadium tetraiodide", "formula": "I4V", "spin": "doublet", "⟨S²⟩_in_ωB97M-V": 0.799, "starts_relaxed": {"by the learned potential": 16, "by DFT, until clearly higher": 5}, "in_PBE0-D3(BJ)": {"bonds_to_the_centre": [{"ligand": "I", "count": 4, "distances_Å": {"V–I": 2.485}, "bond_order": 1.11, "relaxed_force_constant_N_per_m": 178, "ligand's_intrinsic_charge_e": -0.21}], "angles_degrees": {"I–V–I": [108, 110]}, "centre's_charge_e": {"intrinsic": 0.83, "Bader": 1.45}, "centre's_intrinsic_spin_population": 1.27, "dipole_moment_D": 0.0, "highest_filled_level_eV": -7.31, "orbital_gap_eV": 2.71, "zero_point_energy_kJ_per_mol": 8.5, "entropy_at_298_K_J_per_mol_K": 424, "strongest_harmonic_infrared_bands_[cm⁻¹,km/mol]": [[316, 146], [339, 42]], "atoms_Å": "V 0.000 0.000 0.000; I 0.493 -2.256 -0.919; I -2.428 0.225 0.483; I 0.701 1.678 -1.693; I 1.234 0.353 2.129"}}], "notes_on_the_results": {"doubts": ["In ωB97M-V the broken-symmetry singlet (a mixture of spins, with ⟨S²⟩ = 1.10 in ωB97M-V) of [VI4]2 is only 0 kJ/mol higher, which is too little to be sure of its spin."], "remarks": ["The lowest dimer found is a loose pair, with no bonded bridge."]}, "run_times": ["search over shapes, conformers and spins, with the learned potential OrbMol-v2, 2 runs (5 to 10 atoms): 16 to 111 s each on 4 vCPUs (AMD EPYC).", "PBE0-D3(BJ) relaxations and vibrations, in the DFT code (10 atoms): 1,348 s on one H200.", "single points in four functionals, with PBE0's charges and bond orders, in the DFT code, 2 runs (10 atoms): 1,178 to 2,407 s each on 16 vCPUs (AMD EPYC).", "PBE0-D3(BJ) relaxations and vibrations, in the DFT code (5 atoms): 3,985 s on 8 vCPUs (AMD EPYC).", "single points in four functionals, with PBE0's charges and bond orders, in the DFT code (5 atoms): 676 s on 8 vCPUs (AMD EPYC).", "PBE0 single points without and with spin–orbit coupling, in the DFT code (10 atoms): 451 s on 16 vCPUs (AMD EPYC).", "PBE0 single points without and with spin–orbit coupling, in the DFT code (5 atoms): 349 s on 4 vCPUs (AMD EPYC)."]}